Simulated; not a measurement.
{"formula": "C2H7GdO8S", "space_group": "P-1", "property": "effective masses", "method": {"name": "r²SCAN+rVV10 without spin–orbit coupling or phonons, as the bare bands' conductivity masses, averaged over each edge's carriers at 300 K", "program": "The DFT code and BoltzTraP2 26.3.1", "known_error": "We have no test on magnets or on bands as narrow as its electrons' and holes', whose masses depend strongly on the functional, and whose real carriers often hop as small polarons."}, "notes": ["A carrier's mass is the harmonic mean over directions.", "The distance to the next band is the least at one k-point, among the states within 0.1 eV of the edge.", "A density-of-states mass is that of one band with both spins which would hold as many carriers.", "Spin–orbit coupling on its heavy atoms can change the masses markedly.", "The moments are held in their order, which a real crystal may have lost at 300 K. Another order, even of nearly the same energy, can halve or double a heavy mass.", "Values are capped at 50 mₑ. A heavier mass is only rough, and the interpolation's noise can make it far too light.", "Coordinates of k are in the reciprocal axes of the conventional cell.", "The remaining notes are on the crystal's structure and ground state.", "The gap in r²SCAN+rVV10 is typically 20 to 30% too narrow, by our tests.", "r²SCAN+rVV10 can choose the wrong magnetic order, or give one to a crystal that really has none."], "caution": "Some of these results are doubtful; see the notes after them.", "structure": {"cell": {"a": 6.693, "b": 6.812, "c": 8.557, "alpha": 111.68, "beta": 89.84, "gamma": 107.18}, "sites": [["Gd", "2i", 0.1185, 0.3524, 0.1323], ["H", "2i", 0.0724, 0.9794, 0.7109], ["H", "2i", 0.1155, 0.2038, 0.4268], ["H", "2i", 0.1759, 0.6812, 0.5069], ["H", "2i", 0.4036, 0.6842, 0.4486], ["H", "2i", 0.485, 0.1864, 0.2804], ["H", "2i", 0.4139, 1.0285, 0.8381], ["H", "2i", 0.4531, 0.9486, 0.3354], ["C", "2i", 0.2614, 0.8852, 0.1147], ["C", "2i", 0.4574, 0.0085, 0.2336], ["O", "2i", 0.0032, 0.1811, 0.3411], ["O", "2i", 0.1624, 0.5278, 0.7368], ["O", "2i", 0.1722, 0.6804, 0.0809], ["O", "2i", 0.1811, 0.9801, 0.0401], ["O", "2i", 0.21, 0.2594, 0.8457], ["O", "2i", 0.2524, 0.6254, 0.4119], ["O", "2i", 0.3166, 0.2498, 0.5743], ["O", "2i", 0.4885, 0.4487, 0.1681], ["S", "2i", 0.3005, 0.3986, 0.7473]], "relaxed_in": "r²SCAN+rVV10", "starting_structure": "a measured one from the Crystallography Open Database"}, "values": {"electron_mass_mₑ": "over 50", "electron_masses_by_direction_mₑ": {"at 8° from b": 27, "at 9° from a": "over 50", "normal to the ab plane": "over 50"}, "electron_mass_within_layers_mₑ": 45, "electron_density_of_states_mass_mₑ": 18, "effective_density_of_conduction_states_at_300_K_per_cm3": 1.9e+21, "conduction_bottom_at": "zone-boundary point k = (0, 0.5, −0.5)", "distance_to_the_next_conduction_band_of_its_spin_eV": 0.0, "distance_to_the_conduction_bottom_of_the_other_spin_eV": 0.68, "hole_mass_mₑ": 24, "hole_masses_by_direction_mₑ": {"at 13° from a": 13, "at 15° from c": 33, "at 8° from the normal to the ac plane": "over 50"}, "hole_mass_within_layers_mₑ": 21, "hole_density_of_states_mass_mₑ": 15, "effective_density_of_valence_states_at_300_K_per_cm3": 1.4e+21, "valence_top_at": "near k = (0.28, 0.21, −0.62)", "distance_to_the_next_valence_band_of_its_spin_eV": 0.0, "distance_to_the_valence_top_of_the_other_spin_eV": 0.03}, "ground_state": {"method": "r²SCAN+rVV10", "program": "dft", "energy_above_hull_meV_per_atom": 31, "magnetic_order": "ferromagnetic", "kind_of_order_is_decided_in_this_method": false}, "notes_on_the_results": {"notes": ["Electrons, whose edge lies at the zone-boundary point k = (0, 0.5, −0.5): 26.7 mₑ at 8° from b, 150 at 9° from a and 2500 normal to the ab plane, with a harmonic mean of 67. Within the layers the mass runs from 26.7 mₑ at 8° from b to 150 at 9° from a, with a harmonic mean of 45.2, or 34.8 with the heavier counted as 50. Their density-of-states mass, that of one band with both spins which would hold as many carriers as all their valleys do, is 17.9 mₑ. At the edge's own wavevector, the next band of its spin lies 0.05 eV higher. Among the states within 0.1 eV of the edge, that vertical distance falls to zero. The other spin's edge lies about 0.68 eV higher.", "Holes, whose edge lies at a point near k = (0.28, 0.21, −0.62): 13.0 mₑ at 13° from a, 33.0 at 15° from c and 65 at 8° from the normal to the ac plane, with a harmonic mean of 24.5. Within the layers the mass runs from 13.4 mₑ at 3° from a to 52 at 14° from b, with a harmonic mean of 21.3, or 21.1 with the heavier counted as 50. Their density-of-states mass, that of one band with both spins which would hold as many carriers as all their valleys do, is 14.8 mₑ. At the edge's own wavevector, the next band of its spin lies 0.13 eV lower. Among the states within 0.1 eV of the edge, that vertical distance falls to zero. The other spin's edge lies about 0.03 eV lower.", "HSE06 puts the conduction bottom at Γ, so the electrons' masses may differ from these.", "The conduction bottom may be gadolinium's empty 4f level, as it chiefly was in 13 of the 29 crystals with Gd and a gap over 4 eV whose edges we analysed. The electrons' masses then depend strongly on where that level falls, and in one repeat a second code's was nearly three times as heavy.", "A check of the slopes at some points suggests that the interpolation makes the electrons about 10% too heavy.", "A check of the slopes at some points suggests that the interpolation makes the holes about 8% too heavy.", "The remaining notes are on the crystal's structure and ground state.", "The magnetic order is undecided, since the lowest states are too close to rank with confidence."]}, "run_times": {"this_property": ["r²SCAN+rVV10 single point with band energies, 5 runs (38 atoms, 120 k-points, spin-polarised): from 27 s (bands at 1 k-point) to 80 s (bands at 320 k-points) on 16 vCPUs (AMD EPYC), summing to 4.9 min.", "BoltzTraP2, band interpolation and Boltzmann transport (38 atoms, 26 bands, 354 irreducible k-points): 8 s on 4 vCPUs (AMD EPYC).", "Together these used 79 vCPU-minutes."]}}